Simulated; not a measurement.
{"formula": "Zn3Ga2Al2", "space_group": "P-1", "property": "Bader charges", "method": {"name": "r²SCAN, with Bader's analysis of the density", "program": "our DFT code", "known_error": "In our tests on over 100 crystals, our DFT code's and VASP's mean charges of an element differed by 0.01 e in the median, and by about 0.3 e at most, in perchlorates, where our DFT code's match a calculation with all the electrons."}, "notes": ["Sites are numbered by element in the order of the structure's list, and are given only where an element's atoms differ by 0.05 e or more.", "A Bader charge is not an oxidation state: in a salt it's usually smaller, and in an alloy it also counts how the atoms share the space.", "Our own script averages the atoms' charges, and gives any maximum of the density on a bond between two like atoms of a non-metal or metalloid to those atoms.", "Electrons between the atoms, as in an electride, count as an atom's unless the density has a maximum there.", "The remaining notes are on the crystal's structure and ground state.", "The crystal's structure is within 0.1 Å of space group C2/m."], "values": {"mean_charges_e": {"Zn": -0.31, "Ga": -0.33, "Al": 0.79}, "charges_of_unlike_sites_e": {"Zn1": -0.46, "Zn2": -0.23}, "mean_basin_volumes_Å3": {"Zn": 17.4, "Ga": 19.7, "Al": 13.4}}, "structure": {"cell": {"a": 4.488, "b": 5.123, "c": 6.143, "alpha": 106.24, "beta": 102.65, "gamma": 110.98}, "sites": [["Zn", "1a", 0, 0, 0], ["Zn", "2i", 0.2647, 0.2647, 0.5292], ["Ga", "2i", 0.1174, 0.6182, 0.2364], ["Al", "2i", 0.3745, 0.8741, 0.7491]], "relaxed_in": "r²SCAN", "starting_structure": "a calculated one from the Alexandria database"}, "ground_state": {"method": "r²SCAN", "program": "our DFT code", "energy_above_hull_meV_per_atom": 94, "magnetic_order": "none"}, "run_times": {"this_property": ["Our DFT code, r²SCAN single point with Bader charges (7 atoms, 792 k-points): 29 s on 16 vCPUs (Intel Xeon)."]}}